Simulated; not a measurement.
{"formula": "Bi2SeS2", "space_group": "R-3m", "property": "lattice thermal conductivity", "of": {"temperature_K": 600}, "method": {"name": "the phonons' Boltzmann equation with three-phonon, four-phonon and isotope scattering, and wave-like tunnelling between branches, on forces from r²SCAN+rVV10", "program": "The DFT code, phono3py 4.13 and FourPhonon 1.3, with our own scripts for the force constants", "known_error": "In our tests near 300 K, some in PBEsol, crystals that were too anharmonic for this method or had imaginary modes came out at 0.3 to 4 times the measured value."}, "notes": ["Se and S are ordered here on sites with like surroundings, over which a real sample may mix them at random. The conductivity is the ordered model's. Scattering by disorder is left out, so the disordered alloy's may be several times lower, above all where it mixes unlike masses.", "Wavevectors q are in the reciprocal axes of the conventional cell.", "The vibrations are calculated without spin–orbit coupling, which can shift them with such heavy atoms.", "The remaining notes are on the crystal's structure and ground state.", "The ground state's two gaps alone don't show whether spin–orbit coupling has inverted the bands.", "Without spin–orbit coupling, the gap in r²SCAN+rVV10 of a compound of Pb, Bi or Po can be far wider than the real one, as it is in PbTe and Bi₂Te₃.", "With spin–orbit coupling a gap in r²SCAN+rVV10 is usually too narrow, unless the bands are inverted, so it needn't be nearer the real one than the gap without."], "caution": "Some of these results are doubtful; see the notes after them.", "values": {"conductivity_W_per_m_K": null}, "structure": {"cell": {"a": 4.065, "c": 28.455}, "sites": [["Bi", "6c", 0, 0, 0.4027], ["Se", "3a", 0, 0, 0], ["S", "6c", 0, 0, 0.2147]], "relaxed_in": "r²SCAN+rVV10", "starting_structure": "a calculated one from the Alexandria database"}, "ground_state": {"method": "r²SCAN+rVV10", "program": "dft", "energy_above_hull_meV_per_atom": 42, "magnetic_order": "none"}, "notes_on_the_results": {"notes": ["The conductivity isn't settled, since at 600 K the calculated widths of its phonons are on average 8.1% of their frequencies, and we trust this perturbation theory only up to 8%. The fitted force constants give no imaginary phonon.", "The solution itself came to 1.21 W/(m K), as a mean over directions. That and the figures below may be far off, and count as no values. In our tests, crystals that were too anharmonic mostly came out at 0.4 to 0.9 times their measured conductivities, but CuI at 4 times. The force constants were fitted to the forces in 114 randomly displaced supercells, with Born charges found by perturbation theory with r²SCAN.", "By direction, the solution came to 1.56 W/(m K) in the plane of a and b, and 0.51 along c. Across weak bonds the value is the least sure: in three layered crystals, other random supercells moved it by 11 to 24%, and the ratio of the best direction to the worst by up to 37%.", "The heat capacity is 1.51 MJ/(m³ K). In displacements as large as classical thermal motion's, the cubic forces are 28% of the harmonic ones. The strongest bonds set that figure, which says little of a loosely held atom. Over all the modes, most of which carry little heat, the phonons' widths are on average 8.1% of their frequencies. Four-phonon collisions make 15% of the scattering of those that carry the heat.", "Half of the heat is carried by phonons below 30 cm⁻¹, and nine tenths below 99, in a spectrum that reaches 258. Half is carried by free paths of over 15 nm, in modes that hold 1.4% of the heat capacity. Half is carried by phonons that are faster than 1.6 km/s, and half by those that live longer than 8.6 ps. These medians follow whichever modes still carry the heat, so more scattering can raise them. Those figures are of the mean over directions. In the worst one, half of the heat is carried by modes that hold 0.11% of the heat capacity, and the carriers' velocities have a median component that way of 1.1 km/s, and their lifetimes a median of 30 ps. In the best, those are 1.1%, 1.4 km/s and 7.6 ps.", "By frequency, in steps of 20 cm⁻¹ from zero, the shares of the heat are 25, 41, 12, 9, 4, 4 and 1%, with 4% above 140. By branch, counted from the lowest at each wavevector, the first 6 carry 28, 21, 25, 7, 6 and 2%, and the other 9 together 11%.", "These are the 8 modes with the largest shares of the heat on this mesh of 2,601 wavevectors, each with its number of equivalent wavevectors, its frequency, speed and lifetime, and their joint share: branch 3 at q = (1/17, 0, 0), ×6, 20 cm⁻¹, 3.5 km/s, 24 ps, 4.3%; branch 3 at q = (1/17, 0, 1/3), ×6, 20 cm⁻¹, 3.1 km/s, 34 ps, 3.6%; branch 3 at q = (0, 0, 1/3), ×2, 9 cm⁻¹, 2.2 km/s, 170 ps, 2.7%; branch 1 at q = (1/17, 0, 0), ×6, 8 cm⁻¹, 1.7 km/s, 51 ps, 2.1%; branch 2 at q = (0, 1/17, 1/3), ×6, 10 cm⁻¹, 1.8 km/s, 55 ps, 2.0%; branch 3 at q = (0, 1/17, 1/3), ×6, 24 cm⁻¹, 3.3 km/s, 16 ps, 2.0%; branch 2 at q = (1/17, 0, 0), ×6, 12 cm⁻¹, 2.1 km/s, 30 ps, 1.8%; branch 3 at q = (1/17, 0, 2/3), ×6, 23 cm⁻¹, 2.3 km/s, 26 ps, 1.2%. The modes nearest Γ also stand for the longer waves that the mesh misses, so their shares, and those of the lowest frequencies, depend on the mesh.", "It would be 18% higher without four-phonon scattering, the same with one isotope of each element, and 2% lower by relaxation times, which treat every collision as resisting the flow. Tunnelling between modes gives 16% of it, or 0.19 W/(m K), which is left out of the shares of the heat above. Our own correction for the longest sound waves, which phono3py's mesh samples poorly, gives 8% of the conductivity. In grains of 100 nm, whose walls scatter every phonon, it is 0.99 W/(m K), or 82% as much. Of the heat in those grains, tunnelling aside, half is carried below 36 cm⁻¹ and nine tenths below 109, and the lowest three branches carry 67%. With the bulk crystal's tunnelling, the conductivity within such a grain is 1.31 W/(m K) along a, 1.31 along b and 0.35 along c. Tunnelling isn't calculated again for the mean values without four-phonon scattering, with one isotope of each element and in grains, but is held at 0.19 W/(m K).", "By the fitted force constants, the lowest optical mode at Γ is 42 cm⁻¹, moving the atoms mostly perpendicular to c, with 94% of its kinetic energy on Bi; and the lowest mode of the waves that double the cell, at q = (0, 0, 3/2), is 17 cm⁻¹, moving the atoms mostly perpendicular to c, with 82% of its kinetic energy on Bi. Under 40 cm⁻¹ the fit can be off by tens of cm⁻¹, and can hide a weak instability.", "At 600 K its phonons are strongly damped. Heat then also shifts their frequencies, which is left out, and can change the value by a third or more.", "A separate calculation of its harmonic spectrum, by frozen waves, found no imaginary mode at its own wavevectors."]}, "run_times": {"this_property": ["Drawing of randomly displaced supercells: 1 s on 4 vCPUs (AMD EPYC).", "r²SCAN+rVV10 single point, 63 runs: from 7 s (20 atoms, 2×2×2 k-mesh) to 76 s (30 atoms, 2×2×2 k-mesh) on 4 vCPUs, summing to 18 min.", "r²SCAN+rVV10 single point, 55 runs: from 6 s (30 atoms, 8 k-points) to 28 s (30 atoms, 36 k-points) on 16 vCPUs, summing to 9.4 min.", "r²SCAN DFPT permittivity and Born charges with their ground state (5 atoms, 200 k-points, 675-point k-mesh for the density and further k-points of its own for the field's response): 2.4 min on 4 vCPUs (Intel Xeon Platinum 8259CL).", "phono3py and FourPhonon, phonon Boltzmann transport with three-phonon scattering and randomly sampled four-phonon processes, after a fit of force constants to given forces (5 atoms, 2,601 three-phonon q-points): 4.0 min on 16 vCPUs (AMD EPYC).", "Together these used 4.9 vCPU-hours."]}}